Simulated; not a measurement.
{"formula": "SrSbF7", "space_group": "P-1", "property": "electric field gradients and quadrupole couplings", "method": {"name": "r²SCAN", "program": "dft", "known_error": "In our tests on 74 crystals, 83 quadrupole couplings of various elements lay typically 10% from the measured ones, and within 25% four times in five, though small ones can be far off."}, "notes": ["The gradients are for atoms at rest. Vzz is the tensor's principal value of largest size. A coupling is the size of eQVzz/h, for the isotope's tabulated quadrupole moment Q (Stone, IAEA, INDC(NDS)-0833, 2021). A site's number counts its element's sites in the structure's order.", "Spin–orbit coupling is left out, which can move the gradients at and beside Sb. In our tests it moved some heavy elements' by next to nothing, and Bi's in Bi₂Se₃ by over half.", "The remaining notes are on the crystal's structure and ground state.", "The gap of a halide in r²SCAN is typically 25 to 35% too narrow, by our tests."], "caution": "The crystal's structure or ground state is in some doubt; see the notes after the results.", "structure": {"cell": {"a": 4.716, "b": 7.368, "c": 8.068, "alpha": 104.03, "beta": 83.98, "gamma": 98.64}, "sites": [["Sr", "2i", 0.2423, 0.3234, 0.3459], ["Sb", "2i", 0.3296, 0.1828, 0.8203], ["F", "2i", 0.0947, -0.0506, 0.8206], ["F", "2i", 0.1923, 0.1822, 0.6064], ["F", "2i", 0.0365, 0.3173, 0.9388], ["F", "2i", 0.2547, 0.6005, 0.5808], ["F", "2i", 0.4266, 0.5914, 0.1969], ["F", "2i", 0.5377, 0.8074, 0.9631], ["F", "2i", 0.6191, 1.0373, 0.705]], "relaxed_in": "r²SCAN", "starting_structure": "a guess, made by putting other elements into another crystal's structure, and relaxing or resizing it with learned potentials"}, "values": {"sites": {"Sr": {"Vzz_1e21_V_per_m2": 6.46, "asymmetry": 0.25, "isotope": "87Sr", "quadrupole_coupling_size_MHz": 47.6, "highest_NQR_line_MHz": 7.89}, "Sb": {"Vzz_1e21_V_per_m2": -5.76, "asymmetry": 0.16, "Vzz_axis": "towards a neighbouring F", "isotope": "121Sb", "quadrupole_coupling_size_MHz": 75.6, "highest_NQR_line_MHz": 22.6}, "F1": {"Vzz_1e21_V_per_m2": 15.6, "asymmetry": 0.1}, "F2": {"Vzz_1e21_V_per_m2": 15.4, "asymmetry": 0.04}, "F3": {"Vzz_1e21_V_per_m2": 16.4, "asymmetry": 0.04}, "F4": {"Vzz_1e21_V_per_m2": 1.27, "asymmetry": 0.73}, "F5": {"Vzz_1e21_V_per_m2": 15.9, "asymmetry": 0.03}, "F6": {"Vzz_1e21_V_per_m2": 15.7, "asymmetry": 0.06}, "F7": {"Vzz_1e21_V_per_m2": 16.1, "asymmetry": 0.04}}}, "ground_state": {"method": "r²SCAN", "program": "dft", "energy_above_hull_meV_per_atom": 0, "magnetic_order": "none"}, "notes_on_the_results": {"notes": ["By Löwdin's projections, Sb's p orbital along the axis of Vzz holds 0.48 electrons, and the two across it 0.48 each on average. These counts move charge from anions to cations, so they compare only between sites with like neighbours, and to about 0.03 electron. In our tests an imbalance of under 0.2 electron followed the gradient poorly.", "The remaining notes are on the crystal's structure and ground state.", "The crystal's relaxation moved far from the starting structure."]}, "run_times": {"this_property": ["r²SCAN single point with electric field gradients (18 atoms, 150 k-points): 11 s on 16 vCPUs (AMD EPYC).", "r²SCAN single point (18 atoms, 150 k-points): 13 s on 16 vCPUs (AMD EPYC).", "Together these used 6.4 vCPU-minutes."]}}